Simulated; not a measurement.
{"formula": "Cr2B", "space_group": "Fddd", "property": "dilute substitutional solute", "of": {"solute": "Si"}, "method": {"name": "r²SCAN supercell, relaxed in a fixed cell and corrected for its strain", "program": "dft", "known_error": "In pure non-magnetic metals, plain r²SCAN missed 22 measured heats of solution by 0.13 eV on average and up to 0.5, 32 changes of volume by 0.6 Å³ and up to 3.8, with transition metals' the worst, and 18 bindings with a vacancy by 0.07 eV and up to 0.2, and all three heats at saturation were 0.3 to 0.7 eV too high; no compound was checked; no magnet was checked in this functional."}, "notes": ["One atom of Si took the place of one of Cr or B in an antiferromagnetic supercell of 96 atoms that repeats every 9.7 Å, and the atoms were relaxed in the fixed cell. Each of three unlike sites was calculated.", "An element's sites are numbered in the order in which the structure lists them.", "The remaining notes are on the crystal's structure and ground state.", "r²SCAN puts the magnetic metals Cr, Fe and Co too low in energy beside many of their compounds, so one that has been made can seem unstable, most of all where that element is among its competing phases.", "r²SCAN can give a metal moments that are too large, or that the real one lacks, and can choose the wrong order."], "caution": "The crystal's structure or ground state is in some doubt; see the notes after the results.", "values": {"heat_of_solution_from_its_element_eV": null, "heat_of_solution_at_saturation_eV": null, "change_of_volume_Å3_per_solute_atom": null}, "structure": {"origin_choice": 2, "cell": {"a": 4.228, "b": 7.338, "c": 14.582}, "sites": [["Cr", "16f", 0.125, 0.2908, 0.125], ["Cr", "16g", 0.125, 0.125, 0.5412], ["B", "16g", 0.125, 0.125, 0.2505]], "relaxed_in": "r²SCAN", "starting_structure": "a calculated one from the Materials Project"}, "ground_state": {"method": "r²SCAN", "program": "dft", "energy_above_hull_meV_per_atom": 58, "magnetic_order": "antiferromagnetic"}, "notes_on_the_results": {"notes": ["With the Si on Cr2, a check fails. It changes the moments of atoms over 5.0 Å away by up to 0.3 μB, so the supercell has left the crystal's magnetic state. So the numbers below are only as calculated, and none counts as a value.", "Its heat of solution on Cr2 is 0.08 eV, counted from Si (space group Fd-3m). By these energies the host lies above a mixture of other phases, and so can't grow in equilibrium. The conditions that those would set stand in for its growth, with a chemical potential, counted from the element at 0 K, of 0.00 eV for Cr. The heat would be 0.10 eV on Cr1 and 0.51 eV on B. At saturation the heat on Cr2 is 0.72 eV, with chemical potentials, counted from the elements at 0 K, of −0.64 eV for Si and 0.00 eV for Cr, in equilibrium with elemental Cr and solid Cr₃Si from the Materials Project. The higher the heat at saturation, the less dissolves. The host lies 58 meV per atom above its competing phases of other formulas, and is taken as level with them for the chemical potentials, which is a convention: setting them by the host and some of those phases could move a heat by many times that much.", "With the Si on Cr2, relaxing moves the nearest atoms: 4 B by 0.07 Å outwards on average; 3 Cr by 0.01 Å outwards on average. The Si ends 0.05 Å off the site, and as nearest neighbours has 4 B at 2.29 Å and 11 Cr at 2.45 to 2.73 Å. By the cell's stress and the host's bulk modulus, each atom of Si would shrink the crystal by 1.5 Å³, or 16% of a mean atom's volume. The Si itself has next to no moment. The cell has a net moment of 0.54 μB.", "On Cr1 the Si would change the volume by +0.3 Å³, and has 4 B at 2.22 to 2.31 Å and 3 Cr at 2.45 Å. On B it would change the volume by +7.9 Å³, and has 2 B at 2.17 Å and 8 Cr at 2.29 Å.", "No site between the atoms was calculated. Each cell was relaxed again after the Si had been pushed 0.3 Å off its place, so that no symmetry could hold it. That gained no more than 0.02 eV. A lower form may still have been missed. Zero-point motion and the entropy of vibrations are left out.", "The remaining notes are on the crystal's structure and ground state.", "In its magnetic order, a distortion shifts atoms by up to 0.02 Å, which is averaged out in the structure that is given."]}, "run_times": {"this_property": ["Choice of a supercell: 2 s on 16 vCPUs (AMD EPYC).", "r²SCAN single point (12 atoms, 1,280 k-points, spin-polarised): 2.3 min on 16 vCPUs (AMD EPYC).", "r²SCAN single point, 2 runs (12 atoms, 1,280 k-points, spin-polarised): 2.0 to 2.3 min each on 16 vCPUs (AMD EPYC).", "r²SCAN single point, 6 runs (96 atoms, 160 k-points, spin-polarised): 11 to 16 min each on 32 vCPUs (AMD EPYC), summing to 80 min.", "r²SCAN relaxation in a fixed cell, 9 runs (96 atoms, 24 k-points, spin-polarised): from 6.4 min (5 steps) to 11 min (6 steps) on 16 vCPUs (AMD EPYC), summing to 79 min.", "Together these used 66 vCPU-hours.", "Its runs, timed or not, include those on the perfect crystal, but not any shared ones behind its elements' energies and its competing phases."]}}